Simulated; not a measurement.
{"formula": "BaRh2In", "space_group": "P6_3/mmc", "property": "optical response and colour of a metal", "method": {"name": "r²SCAN", "program": "dft", "known_error": "In our tests on 21 metals, its reflectance near 633 nm missed the measured one by 4 percentage points in the median, but by 19 to 28 in copper, TiN and AuAl₂, and in an earlier test by 38 in VN."}, "notes": ["The spectrum is that of independent particles, without local fields or spin–orbit coupling. The free electrons' damping isn't calculated, but taken as 0.1 eV. The transitions between bands are smeared by 0.1 eV, and their lifetimes, which would smooth peaks and dips, are left out.", "A reflectance is a flat surface's at normal incidence, and the colour is that of its mirror reflection in daylight. They and ε are means over polarisations. The film is free-standing and has that mean ε, and the sunlight is AM1.5G. The sphere is far smaller than the wavelength, and a value for a range is a mean over photon energy. The dip is the lowest clear local minimum from 390 to 750 nm, and its place is only rough.", "The lowest plasmon is taken as the first energy at which ε₁ rises through zero with an ε₂ under 2, or under 5 if that zero is sharp. The strongest peak of energy loss can lie far higher. Over 8 eV ε₁ often grazes zero, so the plasmon can be many eV wide, and another zero could have counted. Its energy hasn't been tested against measurement."], "caution": "The crystal's structure or ground state is in some doubt; see the notes after the results.", "values": {"unscreened_plasma_energy_of_free_electrons_eV": 3.66, "least_unscreened_plasma_energy_over_polarisations_eV": 1.88, "polarisation_of_plasmon_and_onset": "across c", "lowest_plasmon_eV": 9.81, "interband_onset_eV": null, "reflectance_percent": {"450 nm": 45, "550 nm": 48, "633 nm": 43, "650 nm": 43}, "permittivity_at_633_nm": {"ε1": 4.2, "ε2": 12}, "dip_in_reflectance": {"wavelength_nm": 650, "reflectance_percent": 43}, "interband_ε2": {"0.5 eV": 23, "0.75 eV": 26, "1 eV": 22, "1.25 eV": 19, "1.5 eV": 12, "2 eV": 13, "3 eV": 15, "5 eV": 2.9}, "colour_CIELAB": {"L*": 74, "a*": -2, "b*": 1, "C*": 2}, "sunlight_absorbed_by_an_opaque_piece_percent": 47, "daylight_through_a_10_nm_film_percent": 34, "width_of_hyperbolic_range_eV": 0.02, "absorption_of_a_small_sphere_in_water_um2_per_um3": {"400 to 700 nm": 17, "700 to 1350 nm": 6.3}, "mean_interband_ε2_from_800_to_2500_nm": 20}, "structure": {"cell": {"a": 4.644, "c": 11.108}, "sites": [["Ba", "2c", "1/3", "2/3", 0.25], ["Rh", "4f", "1/3", "2/3", 0.5171], ["In", "2a", 0, 0, 0]], "relaxed_in": "r²SCAN", "starting_structure": "a calculated one from the Alexandria database"}, "ground_state": {"method": "r²SCAN", "program": "dft", "energy_above_hull_meV_per_atom": 13, "magnetic_order": "none"}, "notes_on_the_results": {"notes": ["The free electrons' plasma energy is 3.66 eV (4.3 across c and 1.9 along c). The plasmon is given for light polarised across c, where the crystal conducts best. That polarisation's ε₁ first rises through zero at 1.91 eV, but with an ε₂ of 11 that is too damped to count as a plasmon. The lowest zero that is sharp, or has little loss, is the plasmon at 9.81 eV.", "Up to 8 eV, the mean ε₂ of the transitions between bands has local peaks of 16 at 3.0 eV and 4.1 at 7.1 eV. For light polarised across c, the ε₂ of the transitions between bands is already over 1 at 0.3 eV, the lowest energy that is looked at, so no onset is given. A clear window, in which it stays under 1 just above the plasmon, is looked for only where the plasmon lies under 5 eV.", "At 633 nm, depending on the polarisation, it reflects 44% across c and 41% along c, a contrast of 3 points.", "Between 0.5 and 5 eV, a small sphere of it in water absorbs with its most prominent peak at 4.44 eV, where its cross-section for each volume is 142 μm² per μm³ and ε is −2.7 + 2.6i for the polarisation that absorbs most. The sphere's plasmon needs ε₁ near −3.5 and a small ε₂.", "From 0.48 eV to 1.90 eV, ε₁ is negative for one polarisation and positive for another, and that is the widest of several such stretches. But to count as hyperbolic it has to be larger in size than ε₂ in both, and no such range is 0.05 eV wide. Within that stretch it comes nearest at 0.57 eV, where ε is −43 + 40i across c and 4.5 + 3.8i along c.", "The remaining notes are on the crystal's structure and ground state.", "Another structure of this formula, one from Alexandria in space group R-3m, lies 6 meV per atom below the crystal."]}, "run_times": {"this_property": ["r²SCAN single point with independent-particle optics (8 atoms, 400 k-points, 147 bands, k·p interpolation between the k-points): 1.8 min on 4 vCPUs (AMD EPYC)."]}}